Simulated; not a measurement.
{"formula": "Ta2MnCo3", "space_group": "R-3m", "property": "plasma frequency and Fermi velocity", "method": {"name": "r²SCAN", "program": "The DFT code and BoltzTraP2 26.3.1", "known_error": "In our tests on 28 metals, its plasma frequencies missed the measured ones by 13% in the median and were mostly too high, most of all in the magnets Fe and FeSn, at 1.7 and 2.6 times the measured."}, "notes": ["BoltzTraP2 interpolated the bands from 1834 irreducible k-points. The sums over the Fermi surface are at 300 K, without spin–orbit coupling. The plasma frequency is Drude's, unscreened. All electrons are taken to have one mean free path λ, which isn't calculated. Correlations that make electrons heavier are left out.", "These are the figures of the magnetic order that is given, and can change much with that order.", "The remaining notes are on the crystal's structure and ground state.", "r²SCAN puts the magnetic metals Cr, Fe and Co too low in energy beside many of their compounds, so one that has been made can seem unstable, most of all where that element is among its competing phases.", "r²SCAN can give a metal moments that are too large, or that the real one lacks, and can choose the wrong order."], "caution": "The crystal's structure or ground state is in some doubt; see the notes after the results.", "structure": {"cell": {"a": 4.813, "c": 11.537}, "sites": [["Ta", "6c", 0, 0, 0.3714], ["Mn", "3a", 0, 0, 0], ["Co", "9d", 0.5, 0, 0.5]], "relaxed_in": "r²SCAN", "starting_structure": "a calculated one from the Alexandria database"}, "values": {"plasma_frequency_eV": 2.8, "rms_fermi_velocity_1e5_m_per_s": 1.85, "resistivity_times_mean_free_path_1e-16_ohm_m2": 13.6, "lowest_plasma_frequency_eV": 2.53, "highest_plasma_frequency_eV": 2.93, "resistivity_times_mean_free_path_along_best_axis_1e-16_ohm_m2": 12.5, "resistivity_times_mean_free_path_along_worst_axis_1e-16_ohm_m2": 16.6, "spin_polarisation_of_current_percent": -5}, "ground_state": {"method": "r²SCAN", "program": "dft", "energy_above_hull_meV_per_atom": 135, "magnetic_order": "ferromagnetic", "kind_of_order_is_decided_in_this_method": false}, "notes_on_the_results": {"notes": ["The plasma frequency is 2.93 eV in the ab plane and 2.53 along c, with a root mean square of 2.80.", "The resistivity times λ is 12.5 × 10⁻¹⁶ Ω m² in the ab plane and 16.6 along c, with a harmonic mean of 13.6.", "The mean plasma frequency is 1.93 eV for the majority spin and 2.03 eV for the minority spin, which add in squares. In these sums the two spins have 0.22 and 0.90 states per eV and atom, with root-mean-square velocities of 2.87 and 1.50 × 10⁵ m/s. With one relaxation time, the current's spin polarisation is 5%, in favour of the minority spin.", "The remaining notes are on the crystal's structure and ground state.", "The magnetic order is undecided, since the lowest states are too close to rank with confidence."]}, "run_times": {"this_property": ["r²SCAN single point with band energies, 9 runs (6 atoms, 1,400 k-points, spin-polarised): from 14 s (bands at 111 k-points) to 25 s (bands at 612 k-points) on 16 vCPUs (AMD EPYC), summing to 2.9 min.", "BoltzTraP2, band interpolation and Boltzmann transport, 4 runs (6 atoms, 13 bands): from 10 s (111 irreducible k-points) to 36 s (1,834 irreducible k-points) on 4 vCPUs (AMD EPYC), summing to 68 s.", "Together these used 51 vCPU-minutes."]}}